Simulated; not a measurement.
{"formula": "SrSiO3", "space_group": "P-1", "property": "thermal expansion", "method": {"name": "the quasi-harmonic approximation to first order (Grüneisen's relation), by finite displacements in r²SCAN", "program": "The DFT code for the forces and stresses, with our own scripts for the phonons and their sums", "known_error": "In our test of r²SCAN on 31 insulators without moments, mostly simple and all bonded in three dimensions, the mean coefficient near 300 K was typically 9% from the measured one, and nine in ten were within 20%, while the seven whose axes were compared, all uniaxial, were typically 1 × 10⁻⁶/K off along an axis and 4 at worst, which a crystal that expands more may exceed."}, "notes": ["The phonons are frozen waves at 4 special wavevectors, in supercells of up to 60 atoms, with the crystal pulled and pushed by up to 0.8%.", "The modes and the stiffness are kept as at 0 K, so above 300 K a real crystal's coefficient usually rises further than these do.", "The full quasi-harmonic approximation, which lets the crystal soften as it swells and here, as a simplification, takes each frequency as a straight line in the strain, tends to overshoot in insulators.", "The listed modes are at the volume of 0 K, and their Grüneisen parameters are for pressure from all sides. A single mode's is less sure than a group's, above all at a low frequency.", "Left out are defects, melting and other changes of phase, and any anharmonicity beyond the modes' shift with strain.", "A mean coefficient is over the directions, and at one temperature unless a range is named. The bulk moduli are Reuss's bound. Those at 0 and 300 K are the static lattice's at those temperatures' volumes, so they have only the softening that comes from swelling. The modes are grouped by frequency, and their Grüneisen parameters are weighted by heat capacity. Those, the thermal pressures and any compliances are at the volume of 0 K with zero-point motion, and the mean coefficient is the thermal pressure over three times the modulus there.", "Wavevectors q are in the reciprocal axes of the conventional cell.", "The remaining notes are on the crystal's structure and ground state.", "A real form can lie above another if it is made at high pressure or temperature. DFT can also misrank two forms, as r²SCAN puts rutile above anatase, and hcp Co above bcc.", "The gap in r²SCAN is typically 20 to 30% too narrow, by our tests."], "caution": "Some of these results are doubtful; see the notes after them.", "structure": {"cell": {"a": 6.944, "b": 6.957, "c": 9.705, "alpha": 69.54, "beta": 83.24, "gamma": 75.49}, "sites": [["Sr", "2i", 0.0789, 0.4124, 0.3373], ["Sr", "2i", 0.2402, 0.251, 0.9976], ["Sr", "2i", 0.4127, 0.7704, 0.349], ["Si", "2i", 0.0445, 0.0179, 0.7044], ["Si", "2i", 0.2691, 0.7698, 0.9786], ["Si", "2i", 0.3849, 0.6636, 0.7071], ["O", "2i", 0.0318, 0.7413, 0.3943], ["O", "2i", 0.1335, 0.6034, 0.0554], ["O", "2i", 0.1363, 0.1009, 0.2611], ["O", "2i", 0.1373, 0.9937, 0.862], ["O", "2i", 0.2342, 0.8939, 0.622], ["O", "2i", 0.2731, 0.4756, 0.7377], ["O", "2i", 0.3822, 0.8371, 0.0824], ["O", "2i", 0.4254, 0.3718, 0.4004], ["O", "2i", 0.4403, 0.6866, 0.8612]], "relaxed_in": "r²SCAN", "starting_structure": "a calculated one from the Materials Project"}, "values": {"mean_linear_expansion_at_300_K_1e-6_per_K": 8.3, "expansion_by_axis_at_300_K_1e-6_per_K": {"a": 6.8, "b": 5.8, "c": 13.0}, "principal_expansions_at_300_K_1e-6_per_K": [1.4, 4.4, 18.9], "mean_linear_expansion_by_temperature_1e-6_per_K": {"100 K": 4.5, "200 K": 7.2, "300 K": 8.3, "400 K": 8.9, "500 K": 9.2, "700 K": 9.6, "1000 K": 9.9, "1300 K": null}, "mean_linear_expansion_from_300_to_1000_K_1e-6_per_K": 9.4, "fully_quasi_harmonic_expansion_at_300_K_1e-6_per_K": 8.5, "mean_gruneisen_parameter_at_300_K": 0.85, "mean_frequency_by_third_of_the_modes_cm-1": {"lowest": 135, "middle": 352, "highest": 816}, "gruneisen_parameter_by_third_of_the_modes": {"lowest": 1.1, "middle": 0.8, "highest": 0.3}, "part_of_mean_expansion_by_third_of_the_modes_1e-6_per_K": {"lowest": 5.0, "middle": 2.8, "highest": 0.5}, "thermal_pressure_at_300_K_MPa_per_K": 1.7, "zero_point_swelling_percent_of_volume": 0.67, "volume_at_300_K_Å3_per_atom": 14.33, "density_at_300_K_g_per_cm3": 3.79, "static_bulk_modulus_GPa": 71, "bulk_modulus_at_0_K_GPa": 70, "bulk_modulus_at_300_K_GPa": 68, "heat_capacity_at_constant_pressure_at_300_K_J_per_K_mol_atoms": 17.5, "specific_heat_at_300_K_J_per_g_K": 0.534, "calculated_wavevectors": [{"at": "q = (0, 0, 1/2)", "percent_of_zone": 25.0, "modes_as_cm-1_and_gruneisen_parameter": [[27, 0.8], [41, 0.7], [55, 1.1], [63, 0.3], [69, 1.0], [78, 1.8], [92, 1.3], [96, 1.2], [100, 0.5], [103, 0.9], [110, 0.4], [113, 1.3], [125, 0.7], [127, 0.6], [132, 1.6], [137, 1.4], [138, 0.1], [145, 1.2], [155, 0.5], [155, 0.5], [158, 1.5], [160, 0.9], [166, 1.2], [170, 1.72], [180, 1.84], [189, 0.97], [192, 2.34], [202, 1.12], [204, 1.44], [212, 1.24], [219, 1.51], [230, 2.07], [235, 1.51], [239, 1.85], [244, 1.61], [250, 1.39], [288, 0.22], [289, 0.23], [295, 0.44], [300, 0.52], [313, 0.88], [320, 1.0], [332, 0.95], [334, 1.1], [343, 1.05], [363, 0.89], [365, 0.88], [374, 0.63], [376, 0.42], [382, 0.72], [396, 0.54], [406, 0.75], [444, 0.2], [456, 0.21], [458, 0.38], [460, 0.26], [465, 0.28], [479, 0.33], [482, 0.3], [483, 0.36], [489, 0.25], [492, 0.34], [499, 0.22], [503, 0.22], [575, 0.25], [576, 0.21], [636, 0.38], [638, 0.38], [685, 0.27], [723, 0.2], [737, 0.19], [739, 0.13], [854, 0.07], [855, 0.08], [913, 0.51], [918, 0.32], [923, 0.4], [924, 0.39], [931, 0.09], [937, 0.24], [946, 0.23], [956, 0.43], [975, 0.45], [976, 0.51], [980, 0.57], [990, 0.46], [1020, 0.53], [1022, 0.51], [1032, 0.38], [1036, 0.52]]}, {"at": "q = (0, 1/2, 1/2)", "percent_of_zone": 25.0, "modes_as_cm-1_and_gruneisen_parameter": [[56, -0.5], [61, 0.4], [66, 0.2], [71, 0.7], [81, 0.0], [92, -0.3], [94, 0.2], [95, 0.8], [99, 1.7], [100, 2.0], [115, 1.4], [121, 1.0], [128, 0.0], [132, 0.9], [139, 1.9], [141, 1.4], [149, 1.8], [151, 1.4], [152, 1.6], [156, 1.3], [161, 1.0], [162, 0.9], [168, 1.7], [182, 1.27], [183, 2.41], [189, 1.12], [200, 1.86], [203, 1.57], [209, 1.18], [211, 1.43], [220, 1.26], [225, 1.25], [225, 1.39], [236, 1.85], [240, 1.51], [245, 0.92], [284, 0.32], [290, 0.5], [299, 0.33], [302, 0.35], [317, 0.65], [318, 0.82], [332, 1.05], [334, 1.33], [343, 1.22], [351, 0.93], [363, 0.74], [366, 0.78], [376, 0.43], [380, 0.5], [390, 0.56], [391, 0.55], [443, 0.18], [446, 0.27], [457, 0.23], [459, 0.27], [468, 0.36], [470, 0.32], [481, 0.38], [484, 0.25], [489, 0.34], [494, 0.14], [513, 0.34], [518, 0.34], [570, 0.23], [572, 0.22], [637, 0.39], [640, 0.37], [711, 0.24], [720, 0.26], [724, 0.15], [732, 0.16], [854, 0.08], [855, 0.08], [914, 0.47], [916, 0.44], [917, 0.39], [920, 0.4], [925, 0.11], [931, 0.21], [946, 0.1], [951, 0.33], [972, 0.54], [980, 0.51], [987, 0.52], [998, 0.55], [1000, 0.44], [1034, 0.54], [1041, 0.52], [1046, 0.4]]}, {"at": "q = (1/2, 0, 1/2)", "percent_of_zone": 25.0, "modes_as_cm-1_and_gruneisen_parameter": [[61, -0.6], [68, 0.8], [75, 1.5], [79, 1.2], [88, 0.7], [92, 0.9], [96, 2.0], [96, 0.2], [101, 1.0], [102, 1.9], [112, 1.2], [115, 0.2], [126, 0.3], [131, 1.6], [138, 1.1], [138, 1.3], [140, 1.7], [148, 1.5], [155, 0.8], [162, 1.4], [167, 1.2], [168, 1.0], [173, 1.95], [180, 1.13], [184, 1.36], [186, 1.73], [188, 1.56], [207, 1.6], [208, 1.68], [216, 1.21], [222, 1.04], [225, 1.12], [225, 1.01], [237, 1.64], [244, 1.25], [246, 1.77], [284, 0.29], [286, 0.56], [298, 0.43], [301, 0.24], [317, 0.82], [318, 0.71], [327, 1.19], [337, 1.28], [341, 1.14], [354, 1.12], [356, 0.62], [361, 0.73], [374, 0.43], [379, 0.41], [390, 0.51], [394, 0.67], [444, 0.19], [445, 0.27], [455, 0.18], [464, 0.31], [465, 0.33], [471, 0.41], [484, 0.42], [486, 0.37], [491, 0.15], [492, 0.11], [508, 0.35], [520, 0.34], [571, 0.23], [571, 0.22], [635, 0.39], [640, 0.38], [706, 0.18], [717, 0.3], [723, 0.17], [738, 0.15], [855, 0.08], [855, 0.07], [913, 0.5], [916, 0.28], [917, 0.47], [922, 0.2], [923, 0.27], [935, 0.24], [952, 0.29], [957, 0.3], [971, 0.42], [978, 0.51], [996, 0.57], [999, 0.52], [1008, 0.4], [1017, 0.49], [1038, 0.5], [1042, 0.53]]}, {"at": "q = (1/2, 1/2, 1/2)", "percent_of_zone": 25.0, "modes_as_cm-1_and_gruneisen_parameter": [[59, 0.4], [60, -0.6], [73, -0.8], [79, 0.4], [84, -0.1], [90, 1.4], [97, 2.5], [102, 1.9], [109, 1.1], [119, 0.9], [119, 0.8], [121, 1.2], [125, 2.0], [129, 0.7], [135, 2.2], [138, 0.8], [145, 1.3], [147, 2.0], [152, 1.9], [155, 1.1], [163, 1.9], [167, 1.2], [176, 1.34], [177, 1.58], [188, 1.56], [192, 1.31], [198, 1.3], [202, 1.21], [204, 1.78], [215, 1.92], [215, 1.65], [230, 1.3], [232, 1.06], [233, 1.32], [249, 0.82], [251, 1.07], [286, 0.31], [288, 0.25], [293, 0.56], [295, 0.46], [299, 0.7], [318, 0.92], [332, 1.03], [338, 1.18], [339, 1.15], [347, 1.35], [361, 0.47], [369, 0.44], [370, 0.39], [385, 0.5], [391, 0.56], [392, 0.67], [447, 0.18], [450, 0.26], [456, 0.22], [464, 0.31], [469, 0.35], [475, 0.38], [480, 0.24], [485, 0.34], [486, 0.26], [495, 0.22], [496, 0.38], [496, 0.27], [573, 0.21], [579, 0.28], [638, 0.38], [640, 0.39], [687, 0.25], [723, 0.17], [734, 0.16], [739, 0.26], [854, 0.08], [855, 0.08], [908, 0.44], [910, 0.44], [918, 0.42], [918, 0.43], [929, 0.12], [940, 0.14], [944, 0.12], [946, 0.17], [975, 0.56], [977, 0.55], [982, 0.48], [990, 0.48], [1004, 0.54], [1023, 0.51], [1038, 0.57], [1073, 0.48]]}]}, "measured": ["Measured on SrSiO3 (Pm-3m): bulk modulus 211 GPa (diamond-anvil cell P-V data).", "Measured on SrSiO3 (monoclinic, C2/c): density 3.65 g/cm³.", "Measured on SrSiO3 (hexagonal Sr3Si3O9): density 3.65 g/cm³ (single crystal).", "Measured on SrSiO3 (C2/c): heat capacity 88.5 J/(mol K), or 17.7 J/(K·mol of atoms) (298 K).", "Measured on SrSiO3 (C2/c): heat capacity 88.5 J/(mol K) (298.15 K, evaluated compilation).", "Measured on SrSiO3 (C2/c): volume 14.87 Å³/atom (293 K, diffraction)."], "ground_state": {"method": "r²SCAN", "program": "dft", "energy_above_hull_meV_per_atom": 16, "magnetic_order": "none"}, "notes_on_the_results": {"notes": ["As a check, a set that samples the zone more coarsely (one special wavevector, in a supercell of 60 atoms) gives a mean coefficient of 8.4 × 10⁻⁶/K and a mean Grüneisen parameter of 0.87, both at 300 K. In one direction the two sets' coefficients differ by up to 0.9 × 10⁻⁶/K. Both sets were chosen by the learned potential PET-MAD, which gives 8.7 × 10⁻⁶/K for the mean coefficient at 300 K, on a structure that the potential relaxed and DFT didn't.", "By 1300 K its length in one direction has changed by over 1.7%, beyond which this first-order theory isn't trusted. At face value, and if the crystal stays solid, its mean coefficient is 10.0 × 10⁻⁶/K at 1300 K, which isn't counted as a result.", "In the coarser set of wavevectors, the Grüneisen parameters of the groups of modes differ by up to 0.04, and their mean frequencies by up to 1%.", "Modes with a negative Grüneisen parameter cancel 1% of what the rest adds to the mean coefficient. In the coarser set that share is 1%.", "In so low a symmetry the expansion's principal directions needn't be the cell's axes. That of the lowest coefficient lies at 74° to a, 34° to b and 77° to c, and that of the highest at 65° to a, 61° to b and 39° to c. At the rate that holds at 300 K, α changes by −0.53°, β changes by +0.60° and γ changes by +0.49° for each 1000 K.", "In DFT the crystal has no imaginary mode at the wavevectors that were calculated for these numbers, near the volume that zero-point motion gives it. It is stable throughout the zone in the learned potential PET-MAD, on a structure that the potential relaxed and DFT didn't.", "A separate calculation of its harmonic spectrum, by frozen waves, found no imaginary mode at its own wavevectors.", "The remaining notes are on the crystal's structure and ground state.", "The crystal lies 16 meV per atom above another structure of this formula, a measured one (COD 2006166) in space group C2/c."]}, "run_times": {"this_property": ["The learned potential PET-OMAD, relaxation, and quasi-harmonic phonons in supercells (30-atom unit cell): 5.3 min on 16 vCPUs (Intel Xeon).", "The learned potential PET-MAD, relaxation, and quasi-harmonic phonons in supercells (30-atom unit cell): 9.2 min on 16 vCPUs (AMD EPYC).", "The learned potential PET-OMat, relaxation, and quasi-harmonic phonons in supercells (30-atom unit cell): 6.2 min on 16 vCPUs (AMD EPYC).", "r²SCAN single point, 2356 runs: from 7 s (30 atoms, 60 k-points) to 30 s (60 atoms, 16 k-points) on 16 vCPUs (AMD EPYC), summing to 11 h.", "Together these used 185 vCPU-hours."]}}